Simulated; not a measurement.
{"formula": "NbMoS4", "space_group": "Cmm2", "property": "Bader charges", "method": {"name": "r²SCAN+rVV10, with Bader's analysis of the density", "program": "our DFT code", "known_error": "In our tests on over 100 crystals, our DFT code's and VASP's mean charges of an element differed by 0.01 e in the median, and by about 0.3 e at most, in perchlorates, where our DFT code's match a calculation with all the electrons."}, "notes": ["Sites are numbered by element in the order of the structure's list, and are given only where an element's atoms differ by 0.05 e or more.", "A Bader charge is not an oxidation state: in a salt it's usually smaller, and in an alloy it also counts how the atoms share the space.", "Our own script averages the atoms' charges, and gives any maximum of the density on a bond between two like atoms of a non-metal or metalloid to those atoms.", "The remaining notes are on the crystal's structure and ground state.", "r²SCAN+rVV10 can choose the wrong magnetic order, or give one to a crystal that really has none."], "caution": "The crystal's structure or ground state is in some doubt; see the notes after the results.", "values": {"mean_charges_e": {"Nb": 1.74, "Mo": 1.31, "S": -0.76}, "charges_of_unlike_sites_e": {"S1": -0.74, "S2": -0.79}, "mean_basin_volumes_Å3": {"Nb": 12.1, "Mo": 13.0, "S": 22.2}}, "structure": {"cell": {"a": 3.273, "b": 12.301, "c": 5.656}, "sites": [["Nb", "2a", 0, 0, 0], ["Mo", "2b", 0, 0.5, 0.4896], ["S", "4e", 0, 0.1238, 0.656], ["S", "4e", 0, 0.3729, 0.1648]], "relaxed_in": "r²SCAN+rVV10", "starting_structure": "a calculated one from the Open Quantum Materials Database"}, "ground_state": {"method": "r²SCAN+rVV10", "program": "our DFT code", "energy_above_hull_meV_per_atom": 19, "magnetic_order": "antiferromagnetic"}, "notes_on_the_results": {"notes": ["The remaining notes are on the crystal's structure and ground state.", "Another structure of this formula, one from the Materials Project in space group Pm, lies 6 meV per atom below the crystal.", "Only some starts reach its moments, and DFT often gives such a metal moments that the real one lacks, so this one's may not be real.", "In r²SCAN+rVV10, a gap as narrow as this crystal's is often half the real one, or less."]}, "run_times": {"this_property": ["Our DFT code, r²SCAN+rVV10 single point with Bader charges (12 atoms, 480 k-points, spin-polarised): 74 s on 16 vCPUs (AMD EPYC)."]}}